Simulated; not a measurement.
{"formula": "Ba3InB9O18", "space_group": "P6_3/m", "property": "elastic stiffness", "method": {"name": "r²SCAN, from the stresses under strains of about 1% with the atoms relaxed, at 0 K", "program": "dft", "known_error": "In our tests of r²SCAN on semiconductors and insulators without moments, the bulk modulus was typically 6% from the measured one (167 crystals), and the shear modulus 4%, mostly too high (57)."}, "notes": ["The constants are the independent ones, in Voigt's notation, with x along a and y in the plane of a and b.", "The first three moduli are a polycrystal's, as Hill's means of Reuss's and Voigt's bounds, and they give the sound speeds and the Debye temperature. The hydrostatic bulk modulus is a single crystal's, in the limit of zero pressure. The minimum conductivity is Cahill's estimate of what vibrations alone would carry in the same solid fully disordered, at high temperature, and isn't the crystal's.", "An elastically stable crystal can still have unstable vibrations.", "The remaining notes are on the crystal's structure and ground state.", "The gap in r²SCAN is typically 20 to 30% too narrow, by our tests."], "values": {"bulk_modulus_GPa": 62.8, "shear_modulus_GPa": 33.4, "young_modulus_GPa": 85.2, "poisson_ratio": 0.27, "elastically_stable": true, "elastic_constants_GPa": {"C11": 173, "C12": 58.2, "C13": 29.8, "C33": 63.5, "C44": 18.7}, "density_g_per_cm3": 4.12, "hydrostatic_bulk_modulus_GPa": 54.0, "bulk_modulus_bounds_GPa": [54.0, 71.6], "shear_modulus_bounds_GPa": [28.5, 38.4], "universal_anisotropy_index": 2.1, "bulk_over_shear_modulus": 1.88, "young_moduli_along_x_y_z_GPa": [147, 147, 55.8], "linear_compressibilities_along_x_y_z_per_TPa": [2.61, 2.61, 13.3], "longitudinal_sound_speed_km_per_s": 5.11, "transverse_sound_speed_km_per_s": 2.85, "mean_sound_speed_km_per_s": 3.17, "debye_temperature_K": 414, "minimum_lattice_thermal_conductivity_W_per_m_K": 1.2}, "structure": {"cell": {"a": 7.169, "c": 16.518}, "sites": [["Ba", "2a", 0, 0, 0.25], ["Ba", "4f", "1/3", "2/3", 0.1276], ["In", "2b", 0, 0, 0], ["B", "6h", 0.4945, 0.1153, 0.25], ["B", "12i", 0.1672, 0.446, 0.5788], ["O", "6h", 0.0839, 0.4155, 0.25], ["O", "6h", 0.4567, 0.2899, 0.25], ["O", "12i", 0.0067, 0.2438, 0.5796], ["O", "12i", 0.1208, 0.6147, 0.5783]], "relaxed_in": "r²SCAN", "starting_structure": "a calculated one from the Materials Project"}, "ground_state": {"method": "r²SCAN", "program": "dft", "energy_above_hull_meV_per_atom": 4, "magnetic_order": "none"}, "run_times": {"this_property": ["r²SCAN relaxation in a fixed cell for the elastic constants, 5 runs (62 atoms, 32 k-points): from 23 s (3 steps) to 1.7 min (6 steps) on 16 vCPUs (AMD EPYC), summing to 4.5 min."]}}